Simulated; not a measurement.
{"formula": "Na2BeGeSe4", "space_group": "I-4", "property": "refractive index and optical absorption", "method": {"name": "r²SCAN by independent particles, moved to HSE06's gap, without excitons, local fields, phonons or spin–orbit coupling", "program": "dft", "known_error": "In our tests on 54 crystals with direct gaps over 1.2 eV, it missed the refractive index measured below the gap by 3% on average, while Abbe numbers were about a quarter too high, and absorption near the edge was often only half the measured."}, "notes": ["The onsets share the error of HSE06's gap. In our tests on 150 semiconductors to which it gave 1 to 4 eV, HSE06 missed the measured gap by 0.3 eV on average, and was up to about 1 eV too narrow in ionic ones.", "The remaining notes are on the crystal's structure and ground state.", "The gap in r²SCAN is typically 20 to 30% too narrow, by our tests."], "values": {"refractive_index_at_long_wavelengths": 2.33, "electronic_permittivity": 5.42, "refractive_index_at_589_nm": 2.49, "refractive_index_at_589_nm_by_polarisation": {"across c": 2.51, "along c": 2.44}, "birefringence_at_long_wavelengths": 0.074, "birefringence_at_589_nm": 0.069, "abbe_number": 10, "onset_of_direct_absorption_at_1_per_μm_eV": 3.09, "onset_above_band_gap_eV": 0.15, "onset_of_direct_absorption_at_10_per_μm_eV": 3.47, "direct_absorption_at_589_nm_per_μm": 0, "efficiency_of_an_ideal_solar_cell_0.5_μm_thick_by_direct_absorption_percent": 3.7}, "structure": {"cell": {"a": 6.562, "c": 8.987}, "sites": [["Na", "2a", 0, 0, 0], ["Na", "2c", 0, 0.5, 0.25], ["Be", "2b", 0, 0, 0.5], ["Ge", "2d", 0, 0.5, 0.75], ["Se", "8g", 0.1767, 0.2471, 0.6128]], "relaxed_in": "r²SCAN", "starting_structure": "a calculated one from the Alexandria database"}, "ground_state": {"method": "r²SCAN", "program": "dft", "energy_above_hull_meV_per_atom": 17, "magnetic_order": "none"}, "notes_on_the_results": {"notes": ["Every transition is moved up by 0.43 eV, which makes the least direct gap 2.98 eV, as in HSE06. The band gap in HSE06 is 2.95 eV, and without phonons nothing is absorbed between the two.", "The transition across r²SCAN's least direct gap, at Γ, is allowed: its Kane energy 2|p|²/m is 2.65 eV, as a mean over polarisations (0.00 across c and 8.0 along c).", "Some polarisation reaches 1 per μm at 3.00 eV, and at 3.28 eV all of them do, a spread of 0.29 eV. By axis, it is first reached at 3.28 eV across c and 3.00 eV along c.", "Up to 10 eV, the mean ε₂, smoothed by 0.1 eV, has peaks of 6.4 at 3.8 eV, 8.9 at 5.4 eV and 8.2 at 6.9 eV.", "Sunlight (AM1.5G) offers 2.2 mA/cm² above the band gap of 2.95 eV, of which a film 500 nm thick on a mirror, with no reflection at its front, absorbs 1.5. With only the radiative loss of a perfect absorber with that gap, a film's efficiency would be 3.7%."]}, "run_times": {"this_property": ["HSE06 single point with band energies (8 atoms, 4×4×4 k-mesh, bands at 2 k-points): 11 s on 16 vCPUs (AMD EPYC).", "r²SCAN single point with independent-particle optics (8 atoms, 108 k-points, 86 bands, k·p interpolation between the k-points): 46 s on 4 vCPUs (Intel Xeon).", "r²SCAN single point with independent-particle optics (8 atoms, 108 k-points, 1 k-point for the optics, 17 empty bands): 23 s on 4 vCPUs (Intel Xeon).", "Together these used 7.5 vCPU-minutes."]}}